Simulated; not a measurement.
{"formula": "Ca3EuBi2O", "space_group": "I4mm", "property": "band gap", "method": {"name": "HSE06, without phonons or spin–orbit coupling", "program": "our DFT code", "known_error": "In our tests on three rock-salt chalcogenides of divalent europium, HSE06's gap was 1 to 1.5 eV narrower than the measured one, and we have no test on its other compounds."}, "notes": ["Whether the gap is direct is judged in the zone of the magnetic cell, which is twice as large as the crystal's primitive cell and folds its bands.", "With divalent europium this gap depends on the code: VASP's is usually about 0.3 eV narrower than our DFT code's.", "Spin–orbit coupling, which is left out, may narrow or close this gap.", "In our tests on 266 insulators with bismuth, it took 0.45 eV off the gap in the median, and up to 1.7.", "HSE06 with spin–orbit coupling isn't set up here for magnets.", "The remaining notes are on the crystal's structure and ground state.", "r²SCAN can make the volume of a compound of divalent Eu 5% too small.", "r²SCAN puts europium's filled 4f states too high, so the real gap may be much wider than r²SCAN's.", "r²SCAN+rVV10 can choose the wrong magnetic order, or give one to a crystal that really has none."], "caution": "The crystal's structure or ground state is in some doubt; see the notes after the results.", "values": {"band_gap_eV": 1.11, "gap_type": "indirect", "least_direct_gap_eV": 1.28, "band_gap_with_spin_orbit_eV": null}, "structure": {"cell": {"a": 4.743, "c": 16.67}, "sites": [["Ca", "2a", 0, 0, 0], ["Ca", "4b", 0, 0.5, 0.1584], ["Eu", "2a", 0, 0, 0.3264], ["Bi", "2a", 0, 0, 0.5216], ["Bi", "2a", 0, 0, 0.7989], ["O", "2a", 0, 0, 0.1521]], "relaxed_in": "r²SCAN+rVV10", "starting_structure": "a calculated one from the Open Quantum Materials Database"}, "ground_state": {"method": "r²SCAN+rVV10", "program": "our DFT code", "energy_above_hull_meV_per_atom": 1, "band_gap_eV": 0.14, "band_gap_with_spin_orbit_eV": 0.0, "magnetic_order": "antiferromagnetic"}, "notes_on_the_results": {"notes": ["The remaining notes are on the crystal's structure and ground state.", "The crystal's relaxation moved far from the starting structure."]}, "run_times": {"this_property": ["Our DFT code, HSE06 single point with band energies (14 atoms, 25 k-points, bands at 5 k-points, spin-polarised): 88 s on 16 vCPUs (Intel Xeon)."]}}